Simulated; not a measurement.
{"series": "Adatoms on monolayer 1T-HfS₂", "what_changes": "the adatom", "about": "These values are gathered from the members' own records, and the series may have further members that aren't given here. A pair of members is compared in the methods that have both. The methods disagree on it if two put it in opposite orders, each by more than any stated margin, and it's otherwise too close to tell if one is within that margin. Signs are counted likewise. A percentage is null where the mean size is within the margin. Agreement between methods doesn't show that they're right.", "quantities": [{"quantity": "barrier for hopping, in the easiest direction, in eV"}, {"quantity": "adsorption energy, in eV", "methods_and_checks": ["Plane-wave PAW in the DFT code. Sites and paths were searched on a learned potential that was corrected to each member's first method, and were converged in every semilocal one, while any hybrid's values are single points. An adsorption energy is from the clean slab and the free atom, and is negative where the atom binds. Against 26 measured adsorption energies of metal atoms, nearly all on metals, r²SCAN+rVV10's median error is 26% (0.53 eV; always guessing the measured median gives 15%), and it binds too strongly in 21. That misses our mark of 10%."], "members": [{"member": "B", "note": "Its own record lists a doubt.", "r²SCAN+rVV10": -3.047}, {"member": "C", "note": "Its own record lists a doubt, and the adatom is only metastable on the surface. A rearranged structure has an adsorption energy of -3.97 eV in r²SCAN+rVV10.", "r²SCAN+rVV10": -3.125}, {"member": "N", "note": "Its own record lists a doubt, and the adatom is only metastable on the surface. A rearranged structure has an adsorption energy of -2.94 eV in r²SCAN+rVV10.", "r²SCAN+rVV10": -1.64}, {"member": "O", "note": "Its own record lists a doubt, and the adatom is only metastable on the surface.", "r²SCAN+rVV10": -3.718}, {"member": "F", "note": "Its own record lists a doubt.", "r²SCAN+rVV10": -2.438}, {"member": "Na", "note": "Its own record lists a doubt.", "r²SCAN+rVV10": -2.428}, {"member": "Mg", "note": "Its own record lists a doubt.", "r²SCAN+rVV10": -1.521}, {"member": "Al", "note": "Its own record lists a doubt.", "r²SCAN+rVV10": -2.384}, {"member": "Si", "note": "Its own record lists a doubt.", "r²SCAN+rVV10": -2.319}, {"member": "P", "r²SCAN+rVV10": -1.166}, {"member": "S", "r²SCAN+rVV10": -2.026}, {"member": "Cl", "note": "Its own record lists a doubt.", "r²SCAN+rVV10": -0.749}, {"member": "Ti", "note": "Its own record lists a doubt.", "r²SCAN+rVV10": -4.149}, {"member": "V", "note": "Its own record lists a doubt.", "r²SCAN+rVV10": -3.364}, {"member": "Cr", "note": "Its own record lists a doubt.", "r²SCAN+rVV10": -2.424}, {"member": "Mn", "note": "Its own record lists a doubt.", "r²SCAN+rVV10": -2.396}, {"member": "Fe", "note": "Its own record lists a doubt.", "r²SCAN+rVV10": -3.613}, {"member": "Co", "note": "Its own record lists a doubt.", "r²SCAN+rVV10": -3.544}, {"member": "Ni", "note": "Its own record lists a doubt.", "r²SCAN+rVV10": -4.221}, {"member": "Cu", "note": "Its own record lists a doubt.", "r²SCAN+rVV10": -2.921}, {"member": "Zn", "r²SCAN+rVV10": -0.182}, {"member": "Ga", "note": "Its own record lists a doubt.", "r²SCAN+rVV10": -2.243}, {"member": "Ge", "note": "Its own record lists a doubt.", "r²SCAN+rVV10": -2.024}, {"member": "Zr", "note": "Its own record lists a doubt.", "r²SCAN+rVV10": -4.857}, {"member": "Nb", "note": "Its own record lists a doubt.", "r²SCAN+rVV10": -4.457}, {"member": "Mo", "note": "Its own record lists a doubt.", "r²SCAN+rVV10": -3.076}, {"member": "Ru", "note": "Its own record lists a doubt.", "r²SCAN+rVV10": -4.534}, {"member": "Rh", "r²SCAN+rVV10": -4.204}, {"member": "Pd", "r²SCAN+rVV10": -3.675}, {"member": "Ag", "note": "Its own record lists a doubt.", "r²SCAN+rVV10": -1.482}, {"member": "In", "note": "Its own record lists a doubt.", "r²SCAN+rVV10": -2.263}, {"member": "Sn", "note": "Its own record lists a doubt.", "r²SCAN+rVV10": -1.99}, {"member": "Sb", "note": "Its own record lists a doubt.", "r²SCAN+rVV10": -0.48}, {"member": "Hf", "note": "Its own record lists a doubt.", "r²SCAN+rVV10": -4.856}, {"member": "Ta", "note": "Its own record lists a doubt.", "r²SCAN+rVV10": -5.179}, {"member": "W", "r²SCAN+rVV10": -4.336}, {"member": "Re", "note": "Its own record lists a doubt.", "r²SCAN+rVV10": -3.832}, {"member": "Os", "note": "Its own record lists a doubt.", "r²SCAN+rVV10": -4.958}, {"member": "Ir", "note": "Its own record lists a doubt.", "r²SCAN+rVV10": -4.86}, {"member": "Pt", "r²SCAN+rVV10": -4.627}, {"member": "Au", "note": "Its own record lists a doubt.", "r²SCAN+rVV10": -1.292}, {"member": "Pb", "note": "Its own record lists a doubt.", "r²SCAN+rVV10": -1.89}]}]}